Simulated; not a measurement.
{"formula": "SeO2", "space_group": "P4_12_12", "property": "refractive index and optical absorption", "method": {"name": "r²SCAN by independent particles, moved to HSE06's gap, without excitons, local fields, phonons or spin–orbit coupling", "program": "dft", "known_error": "In our tests on 54 crystals with direct gaps over 1.2 eV, it missed the refractive index measured below the gap by 3% on average, while Abbe numbers were about a quarter too high, and absorption near the edge was often only half the measured."}, "notes": ["Local fields, which are strong in a molecule or a molecular ion, would lower the index most along its bonds, and can halve the birefringence.", "The onsets share the error of HSE06's gap. In our tests on 150 semiconductors to which it gave 1 to 4 eV, HSE06 missed the measured gap by 0.3 eV on average, and was up to about 1 eV too narrow in ionic ones.", "The remaining notes are on the crystal's structure and ground state.", "The gap in r²SCAN is typically 20 to 30% too narrow, by our tests."], "structure": {"cell": {"a": 4.967, "c": 7.152}, "sites": [["Se", "4a", 0.0624, 0.0624, 0], ["O", "8b", 0.1452, 0.253, 0.183]], "relaxed_in": "r²SCAN", "starting_structure": "a calculated one from the Alexandria database"}, "values": {"refractive_index_at_long_wavelengths": 2.13, "electronic_permittivity": 4.52, "refractive_index_at_589_nm": 2.21, "refractive_index_at_589_nm_by_polarisation": {"across c": 2.17, "along c": 2.3}, "birefringence_at_long_wavelengths": 0.132, "birefringence_at_589_nm": 0.137, "abbe_number": 17, "onset_of_direct_absorption_at_1_per_μm_eV": 4.0, "onset_above_band_gap_eV": 0.28, "onset_of_direct_absorption_at_10_per_μm_eV": 4.29, "direct_absorption_at_589_nm_per_μm": 0, "efficiency_of_an_ideal_solar_cell_0.5_μm_thick_by_direct_absorption_percent": 0.1}, "measured": ["Measured on SeO2 (P42/mbc): refractive index 1.76 (at 589 nm).", "Measured on SeO2 (P42/mbc): refractive index 1.76 (at 589 nm, in the basal plane).", "Measured on SeO2 (P42/mbc): size of the birefringence 0.03 (at 589 nm)."], "ground_state": {"method": "r²SCAN", "program": "dft", "energy_above_hull_meV_per_atom": 57, "magnetic_order": "none"}, "notes_on_the_results": {"notes": ["Every transition is moved up by 0.83 eV, which makes the least direct gap 3.72 eV, as in HSE06. That is also its band gap.", "The transition across r²SCAN's least direct gap, at Γ, is forbidden or nearly so: its Kane energy 2|p|²/m is under 0.01 eV. The first transition at that point whose mean Kane energy is 1 eV or more lies 0.89 eV higher.", "Some polarisation reaches 1 per μm at 3.94 eV, and at 4.03 eV all of them do, a spread of 0.09 eV. By axis, it is first reached at 4.03 eV across c and 3.94 eV along c.", "Up to 11 eV, the mean ε₂, smoothed by 0.1 eV, has peaks of 6.3 at 4.6 eV, 5.9 at 5.4 eV and 5.1 at 8.1 eV.", "The remaining notes are on the crystal's structure and ground state.", "The crystal lies 57 meV per atom above another structure of this formula, a measured one (COD 9008418) in space group P4_2/mbc, whose strongest bonds, judged by their lengths, form chains."]}, "run_times": {"this_property": ["HSE06 single point (12 atoms, 64 k-points): 15 s on 16 vCPUs (AMD EPYC).", "r²SCAN single point with independent-particle optics, 2 runs (12 atoms, 96 k-points): 12 s (1 k-point for the optics, 20 empty bands) and 2.3 min (38 empty bands, k·p interpolation between the k-points) on 4 vCPUs (AMD EPYC).", "Together these used 14 vCPU-minutes."]}}